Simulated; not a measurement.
{"formula": "Ir3InB", "space_group": "Pm-3m", "property": "electric field gradients and quadrupole couplings", "method": {"name": "r²SCAN", "program": "dft", "known_error": "These runs use's own PAW data, which differ from the ground state's."}, "notes": ["The gradients are for atoms at rest. Vzz is the tensor's principal value of largest size. A coupling is the size of eQVzz/h, for the isotope's tabulated quadrupole moment Q (Stone, IAEA, INDC(NDS)-0833, 2021).", "Spin–orbit coupling is left out, which can move the gradients at and beside Ir and In. In our tests it moved some heavy elements' by next to nothing, and Bi's in Bi₂Se₃ by over half."], "structure": {"cell": {"a": 4.14}, "sites": [["Ir", "3c", 0, 0.5, 0.5], ["In", "1a", 0, 0, 0], ["B", "1b", 0.5, 0.5, 0.5]], "relaxed_in": "r²SCAN", "starting_structure": "a calculated one from the Alexandria database"}, "values": {"sites": {"Ir": {"Vzz_1e21_V_per_m2": -13.4, "asymmetry": 0.0, "Vzz_axis": "along ⟨100⟩ (towards a neighbouring B)", "isotope": "191Ir", "quadrupole_coupling_size_MHz": 265, "highest_NQR_line_MHz": 133}, "In": {"Vzz_1e21_V_per_m2": 0.0}, "B": {"Vzz_1e21_V_per_m2": 0.0}}}, "ground_state": {"method": "r²SCAN", "program": "dft", "energy_above_hull_meV_per_atom": 106, "magnetic_order": "none"}, "notes_on_the_results": {"notes": ["Among the atoms of Ir, Vzz lies along 3 different directions.", "By Löwdin's projections in the DFT code, Ir's d orbitals hold 8.00 electrons, and dxy + dx²−y² − (dxz + dyz)/2 − dz² is +0.43, with z along the axis of Vzz. These counts move charge from anions to cations, so they compare only between sites with like neighbours, and to about 0.03 electron. A positive imbalance makes Vzz more positive, but uneven p orbitals, which aren't counted, often outweigh it.", "The gradient at Ir is less sure than the known error says."]}, "run_times": {"this_property": ["r²SCAN single point with electric field gradients (5 atoms, 5,488 k-points): 16 s on 4 vCPUs (Intel Xeon).", "r²SCAN single point with electric field gradients on a coarser k-mesh as a check (5 atoms, 2,916 k-points): 9 s on 4 vCPUs (Intel Xeon).", "r²SCAN single point (5 atoms, 1,372 k-points): 9 s on 4 vCPUs (Intel Xeon).", "Together these used 2.3 vCPU-minutes."]}}